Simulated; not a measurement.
{"formula": "Cd5TeS4", "space_group": "I-4m2", "property": "vacancy", "of": {"defect": "Cd vacancy", "site": ["Cd", "4e", 0, 0, 0.1896], "charge": 0}, "method": {"name": "r²SCAN+rVV10 supercell, relaxed in a fixed cell", "program": "dft", "known_error": "In 25 pure metals the vacancy's energy was 0.3 eV from the measured one on average and up to 1.1 eV off, and five vacancies other than O's in compounds with a gap were 0.2 to 1.1 eV too low; no alloy or metallic compound was checked, and of magnetic compounds only two oxides, whose O vacancies were 0.3 and 0.9 eV too high."}, "notes": ["It is in a supercell of 90 atoms that repeats every 12.8 Å.", "In the compound the chemical potential of Cd is at most its element's, and wherever it is lower, the vacancy costs less by as much.", "Only the neutral defect was calculated, though in a crystal with a gap a charged one may cost less.", "An element's sites are numbered in the order in which the structure lists them.", "The values leave out spin–orbit coupling.", "The remaining notes are on the crystal's structure and ground state.", "Without spin–orbit coupling, a narrow gap in r²SCAN+rVV10 of a compound of Sb, Te, Hg or Tl can be too wide as well as too narrow.", "With spin–orbit coupling a gap in r²SCAN+rVV10 is usually too narrow, so it needn't be nearer the real one than the gap without."], "caution": "The crystal's structure or ground state is in some doubt; see the notes after the results.", "values": {"formation_energy_with_its_atom_put_in_its_element_eV": 2.68, "element_as": "hcp Cd (space group P6_3/mmc)", "change_of_net_moment_muB": 0.0}, "structure": {"cell": {"a": 4.256, "c": 29.538}, "sites": [["Cd", "2a", 0, 0, 0], ["Cd", "4e", 0, 0, 0.1896], ["Cd", "4e", 0, 0, 0.4056], ["Te", "2c", 0, 0.5, 0.25], ["S", "4f", 0, 0.5, 0.0472], ["S", "4f", 0, 0.5, 0.6418]], "relaxed_in": "r²SCAN+rVV10", "starting_structure": "a calculated one from the Materials Project"}, "ground_state": {"method": "r²SCAN+rVV10", "program": "dft", "energy_above_hull_meV_per_atom": 23, "magnetic_order": "none"}, "notes_on_the_results": {"notes": ["Of the sites that DFT relaxed, the cheapest is Cd2. With no atom moved, it would take 3.34 eV in a run without spin, and perhaps far less with spin. In the unrelaxed cell, electrons or holes crowd the bands, for which our own rough estimate has taken 0.15 eV off. Without such corrections, relaxing gains 0.81 eV.", "Relaxing moves the nearest atoms: 2 S by 0.16 Å inwards; 2 Te by 0.59 Å inwards. The only distance that shortens by 0.4 Å or more, to under 3.6 Å, is Te–Te, from 4.26 to 2.83 Å.", "The crystal's gap in r²SCAN+rVV10 is 0.90 eV, and the vacancy leaves no level deep in it, and no free electrons or holes. Its empty levels lie down to about 0.1 eV under the conduction band.", "A learned potential (PET-OMat) gave DFT its first guesses, and found no other low minimum by pushing the atoms around this vacancy. From the undistorted crystal, DFT reached the same energy. Eight further starting structures for DFT had a new bond between two of the vacancy's anions. Those gave no clearly lower form. Also relaxed: Cd3 from its first guess, 0.71 eV higher (its largest move is S's 0.21 Å); Cd2 from a starting structure with bonded anions, 0.74 eV higher (its largest move is Te's 1.38 Å and its shortest new contact is S–Te at 2.52 Å); Cd1 from its first guess, 0.92 eV higher (its largest move is S's 0.18 Å); Cd2 from a starting structure with bonded anions, 1.39 eV higher; Cd3 from a starting structure with bonded anions, 1.50 eV higher; Cd1 from a starting structure with bonded anions, 1.65 eV higher; Cd3 from a starting structure with bonded anions, 1.83 eV higher; Cd3 from a starting structure with bonded anions, 1.93 eV higher; Cd1 from a starting structure with bonded anions, 1.94 eV higher.", "The remaining notes are on the crystal's structure and ground state.", "Learned potentials relaxed some other structures of this formula and put them higher, and DFT didn't calculate them, so one may still be lower."]}, "run_times": {"this_property": ["The learned potential PET-OMat, relaxations of a supercell with a vacancy (89 atoms, 3 defect positions): 48 s on 16 vCPUs (AMD EPYC).", "r²SCAN+rVV10 relaxation in a fixed cell, 15 runs (9 k-points): from 75 s (89 atoms, 6 steps) to 5.7 min (89 atoms, 14 steps) on 16 vCPUs, summing to 43 min.", "r²SCAN+rVV10 single point, 28 runs (89 atoms): from 46 s (9 k-points) to 5.0 min (9 k-points, spin-polarised) on 16 vCPUs, summing to 64 min.", "r²SCAN+rVV10 single point (10 atoms, 81 k-points): 14 s on 4 vCPUs (Intel Xeon 6975P-C).", "Together these used 29 vCPU-hours.", "Its runs, timed or not, include those on the perfect crystal, but not any shared ones behind its element's energy."]}}